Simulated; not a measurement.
{"formula": "La3Ga2Sn2", "space_group": "Immm", "property": "magnetic ground state among collinear orders", "method": {"name": "r²SCAN", "program": "dft", "known_error": "On metals with no moment on V to Ni or in an f shell in our tests, it told rightly whether a magnet has a net moment or is an antiferromagnet in 4 of 7, gave moments to 7 of 18 that have no magnetic order, and made weak magnets' moments several times too large. Its competing phases and elements may have used any of our builds. Put on one zero, their energies agreed within 0.13 meV per atom in nine of ten, but about one magnetic run in fifty ended in another state."}, "notes": ["The moments are spins alone, and a site's is that within a sphere whose radius is about 0.4 of its atom's shortest bond.", "A label such as La2 counts that element's sites, in the structure's order.", "The values with spin–orbit coupling rest on a further run, with no atom moved and the spins started along c. All the others leave it out.", "r²SCAN can give a metal moments that are too large, or that the real one lacks, and can choose the wrong order."], "caution": "Some of these results are doubtful; see the notes after them.", "structure": {"cell": {"a": 4.397, "b": 4.645, "c": 19.628}, "sites": [["La", "2a", 0, 0, 0], ["La", "4j", 0.5, 0, 0.184], ["Ga", "4i", 0, 0, 0.4381], ["Sn", "4j", 0.5, 0, 0.3585]], "relaxed_in": "r²SCAN", "starting_structure": "a calculated one from the Alexandria database"}, "values": {"magnetic_order": "antiferromagnetic", "kind_of_order_is_decided_in_this_method": false, "net_moment_μB_per_formula_unit": 0.0, "site_moments_μB": {"La2": [0.18, -0.18]}, "with_spin_orbit": {"sizes_of_spin_moments_μB": {"La": {"from": 0.0, "to": 0.18}}}, "without_it_on_the_same_k_points": {"sizes_of_spin_moments_μB": {"La": {"from": 0.0, "to": 0.18}}}, "list_of_orders": [{"order": "the ground state's order (spins opposed in all of the La2–La2 pairs at 7.22 Å)", "energy_meV_per_magnetic_atom": -3.2}, {"order": "parallel spins", "energy_meV_per_magnetic_atom": 0}, {"order": "spins opposed in all of the La2–La2 pairs at 7.22 Å (0.2 μB on only half of the La)", "energy_meV_per_magnetic_atom": 13.6}, {"order": "no moments", "energy_meV_per_magnetic_atom": 50}]}, "ground_state": {"method": "r²SCAN", "program": "dft", "energy_above_hull_meV_per_atom": 25}, "notes_on_the_results": {"notes": ["By their coarse meshes of k-points, the list's energies can be several meV off.", "The magnetic order is undecided, since the lowest states are too close to rank with confidence. One of them has a net moment of 1.2 μB per formula unit, and the values are for another. Spins are parallel out to 6.40 Å, and opposed in all of the La2–La2 pairs at 7.22 Å and in none at 7.46 Å. The spins form (001) layers 2.6 to 7.2 Å apart, two up and two down.", "This is the lowest state found from 12 collinear starts. The list's distances and energies, per magnetic atom, are from rougher runs with fewer k-points, on the structure relaxed from parallel spins. With the full k-points, and relaxed only where that promised a gain, this state lies 3.4 meV per magnetic atom below parallel spins. Relaxing this order promised next to no gain, so its structure is the one to which the parallel start relaxed. The atoms that count as magnetic here are 2/3 of the La."]}}